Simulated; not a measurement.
{"material": "amorphous SiO₂/largely crystalline HfO₂ with an oxide layer of 50% Dy and 50% P", "family": "dipole layers between amorphous silica and largely crystalline hafnia", "design": {"dopant": "Dy", "codopant": "P", "share": 50}, "added_cations_1e14_per_cm2": {"Dy": 3.63, "P": 3.63}, "method": "Learned potentials made this structure. NEP89 quenched the two films, and PET-MAD relaxed them, and then, with every mass set to 25 u, melted the middle of the stack at 5000 K, held it at 3200 K for 4.5 ps, cooled it to 1400 K in 9 ps and then to 100 K, and relaxed it. r²SCAN in our DFT code at 500 eV (PAW, Γ point, dipole correction) then relaxed it for up to 12 steps, towards 0.12 eV/Å. Atoms tagged 0 stayed where the potentials put them, and those tagged 2 moved as one body. The undoped stacks' and crystalline oxides' values were calculated beforehand in our DFT code, with the same PAW files. A threshold shift is the vacuum step of a blank, which is the same stack with a layer of HfO₂, less this stack's. The learned potential is poor for open 4f shells, so it melted Y in place of Dy, and only the DFT relaxation tells the two apart. There Dy is trivalent, with its 4f electrons held in the core, so their levels are left out of the gap. In trials with P alone, no chain of bonds joined the silica to the hafnia in 3 of 16 cells. The shift of such a cell is that of two separate faces with the oxide between them, and not of a bonded gate stack.", "check_against_measurements": "This method missed its check: for six elements, differences between mean shifts were 0.32 V off, where 0.25 was allowed and predicting no change gives 0.44. That supports a large change's direction, and not its size. The other quantities are unchecked. Measured with Dy alone, in other stacks: about −0.25 V from a 1 nm cap, of which an unknown share reached the interface (Van Elshocht et al., Journal of Vacuum Science and Technology B 27, 209, 2009). No measured shift was compared for P.", "limits": "There is no silicon channel, gate metal or fixed charge, and the layer was put at the interface by hand. The potentials have no explicit long-range electrostatics. PET-MAD's energies favour large dipoles more than r²SCAN's do, so it probably exaggerates differences between layers. The slab's free faces can set its gap. The melt's height is fixed by an assumed volume for each oxide, which the added thickness mostly repeats.", "note": "This is one small glass. Its step scatters from glass to glass by 0.6 to 1.2 V, depending on the layer, so only the mean of many is a prediction. A state's shares are as our DFT code divides it among the atoms, and another division would give other shares.", "caution": "Some of these results are doubtful; see the notes after them.", "zero_of_the_shifts": "The blank only adds HfO₂ to HfO₂, which should shift nothing, yet its vacuum step lies 0.26 ± 0.05 V from that of the stack with no layer, for an unknown cause. So the zero of these shifts is unsure by about that much, and those from the blank were mostly more negative than the measured ones. This layer's mean shift is negative from the blank and positive from the stack with no layer, so the calculation doesn't show which way it moves a threshold.", "threshold_shift_of_all_cells_V": {"mean": -0.204, "standard_error": 0.08, "cells": 128, "mean_from_the_stack_with_no_layer": 0.061}, "r2SCAN": {"vacuum_step_hafnia_less_silica_eV": -1.313, "slab_gap_eV": 3.815, "highest_filled_state_shares": {"Si": 0.07, "O": 0.93, "Hf": 0.0, "Dy": 0.0, "P": 0.0}, "lowest_empty_state_shares": {"Si": 0.0, "O": 0.39, "Hf": 0.6, "Dy": 0.0, "P": 0.0}, "threshold_shift_V": -0.161, "largest_force_left_eV_per_angstrom": 0.101, "dopants": {"Dy": {"effective_coordination_number": 4.91, "oxygen_bond_angstrom": 2.24, "share_of_its_oxygens_on_Si": 0.26, "share_of_its_oxygens_on_Hf": 0.53}, "P": {"effective_coordination_number": 3.95, "oxygen_bond_angstrom": 1.543, "share_of_its_oxygens_on_Si": 0.06, "share_of_its_oxygens_on_Hf": 0.62}}, "Si_O_Si_bridges": 43, "oxygens_on_one_Si": 9, "O_O_bonds": 0}, "structure_from_the_learned_potentials": {"cell_angstrom": [10.5, 10.5, 30.0], "elements": "Si Si O O O O O Si O O Si O O O Si O O O Si O O Si Si O O O O Si O O O O Si O Si O Si O Si O O O O O Si O Si Si Si O O Si Si O O O O O O Si O O O O O Si O Si Si O Si O O O O Hf O Hf Hf Hf O O O O O O Hf Hf Hf O O O Hf Hf Hf O O O O O Hf O O O O Hf Hf O O Hf O Hf O O O Hf Hf O O O Hf Hf O O Hf O Hf Hf O Hf O Hf O O O O O O O O O O O O Dy O O O O O O Dy O O Dy O P O P O P Dy O O O O P O", "tags": "000111010100000011001001000110110001111011011111100000000101101100010110222122122112112112122112112122221111222212121212121111222122111111112222111111111111111111111111", "positions_angstrom": [[7.484, 8.54, 6.362], [7.099, 0.85, 6.35], [1.597, 6.34, 6.02], [5.269, 0.833, 12.397], [5.218, 4.622, 12.155], [9.968, 1.904, 11.402], [4.735, 9.194, 9.028], [3.131, 8.839, 12.021], [6.748, 2.186, 5.484], [1.617, 3.066, 10.253], [2.865, 2.581, 6.487], [6.34, 3.605, 7.595], [8.898, 7.745, 6.409], [1.711, 3.65, 6.05], [1.023, 4.974, 6.661], [5.766, 0.5, 7.25], [4.537, 8.366, 12.637], [7.733, 4.814, 12.441], [5.43, 6.338, 6.125], [4.28, 2.982, 5.847], [6.729, 2.651, 11.185], [6.027, 9.98, 8.501], [9.657, 0.68, 8.181], [9.972, 4.473, 10.027], [5.428, 6.012, 7.74], [2.886, 7.628, 7.976], [1.308, 4.886, 8.263], [3.855, 4.126, 12.843], [1.115, 6.352, 10.699], [9.919, 5.189, 6.469], [6.343, 0.411, 9.809], [0.438, 5.93, 13.32], [6.574, 5.019, 8.377], [10.076, 2.051, 8.975], [5.82, 3.424, 6.054], [2.737, 5.243, 12.487], [6.48, 1.063, 11.297], [3.23, 1.325, 14.453], [1.604, 6.342, 12.257], [6.456, 7.503, 5.696], [3.413, 2.649, 12.244], [8.938, 4.763, 14.797], [7.07, 8.876, 7.91], [1.989, 7.853, 12.696], [6.584, 4.244, 11.423], [6.688, 4.922, 9.968], [7.792, 5.546, 13.91], [3.718, 1.186, 12.842], [9.384, 0.332, 11.215], [3.097, 2.569, 8.086], [2.08, 8.963, 5.89], [1.762, 10.338, 6.721], [2.645, 7.499, 6.372], [8.332, 1.097, 7.37], [2.472, 10.2, 8.164], [7.482, 9.965, 5.55], [10.321, 6.966, 8.42], [2.75, 8.699, 10.434], [4.007, 6.961, 5.682], [0.377, 5.728, 9.431], [2.842, 10.422, 12.359], [2.395, 1.121, 5.966], [9.417, 10.33, 9.602], [3.832, 4.608, 9.737], [0.201, 0.15, 7.05], [9.241, 6.435, 7.299], [7.943, 5.784, 7.99], [0.004, 2.904, 10.228], [3.154, 8.936, 8.898], [10.08, 9.796, 12.217], [2.768, 3.632, 9.27], [5.884, 4.93, 5.398], [5.584, 4.145, 22.586], [5.586, 7.646, 22.579], [8.112, 0.652, 22.78], [0.184, 7.433, 20.462], [8.109, 7.65, 22.777], [4.328, 0.645, 24.163], [5.23, 0.683, 20.486], [9.577, 4.148, 24.175], [2.858, 7.642, 22.77], [1.191, 9.335, 20.739], [7.268, 4.166, 18.979], [0.337, 0.658, 22.582], [6.65, 0.784, 19.006], [4.307, 5.758, 20.554], [4.329, 4.144, 24.169], [8.017, 2.322, 19.2], [0.32, 0.814, 20.469], [5.618, 2.398, 24.543], [1.437, 5.916, 20.97], [0.333, 4.146, 22.592], [9.578, 7.649, 24.164], [7.803, 6.176, 19.06], [10.108, 0.583, 17.202], [3.178, 2.391, 24.598], [4.152, 9.279, 20.615], [9.309, 0.208, 19.26], [0.369, 9.4, 24.526], [6.734, 9.578, 20.97], [1.746, 9.396, 23.059], [0.336, 7.644, 22.581], [2.862, 0.649, 22.773], [3.179, 9.394, 24.584], [0.767, 7.775, 18.4], [0.492, 4.164, 20.375], [5.454, 4.141, 20.342], [9.244, 2.238, 17.549], [8.428, 5.904, 24.597], [9.581, 0.65, 24.166], [5.588, 0.656, 22.584], [1.742, 2.396, 23.072], [5.927, 5.979, 17.591], [5.617, 9.397, 24.531], [1.615, 2.325, 20.898], [6.994, 5.898, 23.068], [3.035, 2.525, 18.895], [8.109, 4.149, 22.789], [4.613, 3.672, 18.482], [3.179, 5.898, 24.594], [5.17, 7.502, 20.5], [6.996, 9.4, 23.067], [0.61, 6.275, 16.348], [9.098, 0.5, 15.249], [7.661, 9.472, 19.198], [6.771, 2.414, 20.938], [4.326, 7.643, 24.158], [1.741, 5.893, 23.071], [8.43, 9.399, 24.595], [0.343, 4.881, 14.943], [0.368, 5.9, 24.543], [6.994, 2.4, 23.074], [3.894, 0.654, 18.882], [9.602, 2.556, 20.406], [6.832, 5.969, 20.864], [4.217, 2.498, 20.65], [9.642, 5.603, 19.842], [3.741, 5.934, 16.532], [1.236, 0.689, 18.632], [1.519, 3.837, 18.78], [8.43, 2.398, 24.602], [5.617, 5.897, 24.535], [0.37, 2.395, 24.546], [2.858, 4.145, 22.786], [5.877, 7.787, 14.235], [8.878, 8.026, 19.994], [7.239, 9.534, 14.774], [1.276, 0.914, 15.963], [5.104, 8.029, 16.259], [9.003, 6.978, 17.466], [6.67, 1.321, 15.877], [9.388, 8.991, 14.032], [8.112, 7.168, 13.731], [10.409, 8.7, 16.235], [2.73, 9.382, 18.962], [3.128, 2.499, 16.661], [10.422, 7.43, 17.119], [4.027, 7.576, 18.472], [4.703, 6.902, 17.224], [6.377, 5.59, 14.704], [7.617, 0.194, 15.753], [5.032, 4.174, 16.255], [8.063, 10.024, 17.131], [6.541, 7.838, 19.002], [4.035, 3.98, 14.413], [1.395, 3.15, 14.926], [2.268, 1.984, 15.501], [7.848, 0.374, 11.827]]}, "structure_after_r2SCAN": {"cell_angstrom": [10.5, 10.5, 30.0], "elements": "Si Si O O O O O Si O O Si O O O Si O O O Si O O Si Si O O O O Si O O O O Si O Si O Si O Si O O O O O Si O Si Si Si O O Si Si O O O O O O Si O O O O O Si O Si Si O Si O O O O Hf O Hf Hf Hf O O O O O O Hf Hf Hf O O O Hf Hf Hf O O O O O Hf O O O O Hf Hf O O Hf O Hf O O O Hf Hf O O O Hf Hf O O Hf O Hf Hf O Hf O Hf O O O O O O O O O O O O Dy O O O O O O Dy O O Dy O P O P O P Dy O O O O P O", "tags": "000111010100000011001001000110110001111011011111100000000101101100010110222122122112112112122112112122221111222212121212121111222122111111112222111111111111111111111111", "positions_angstrom": [[7.484, 8.54, 6.362], [7.099, 0.85, 6.35], [1.597, 6.34, 6.02], [5.382, 0.749, 12.323], [5.314, 4.62, 12.061], [10.017, 1.907, 11.391], [4.735, 9.194, 9.028], [3.15, 8.802, 11.935], [6.748, 2.186, 5.484], [1.624, 3.094, 10.232], [2.865, 2.581, 6.487], [6.34, 3.605, 7.595], [8.898, 7.745, 6.409], [1.711, 3.65, 6.05], [1.023, 4.974, 6.661], [5.766, 0.5, 7.25], [4.581, 8.318, 12.452], [7.863, 4.657, 12.36], [5.43, 6.338, 6.125], [4.28, 2.982, 5.847], [6.798, 2.586, 11.108], [6.027, 9.98, 8.501], [9.657, 0.68, 8.181], [9.973, 4.48, 10.016], [5.428, 6.012, 7.74], [2.886, 7.628, 7.976], [1.308, 4.886, 8.263], [3.925, 4.08, 12.653], [1.145, 6.361, 10.647], [9.919, 5.189, 6.469], [6.435, 0.364, 9.785], [0.493, 5.858, 13.205], [6.574, 5.019, 8.377], [10.076, 2.051, 8.975], [5.82, 3.424, 6.054], [2.805, 5.204, 12.334], [6.598, 1.001, 11.262], [3.378, 1.282, 14.245], [1.675, 6.314, 12.181], [6.456, 7.503, 5.696], [3.559, 2.598, 12.012], [9.04, 4.681, 14.713], [7.07, 8.876, 7.91], [2.037, 7.819, 12.673], [6.675, 4.169, 11.366], [6.748, 4.897, 9.947], [7.919, 5.448, 13.784], [3.832, 1.143, 12.658], [9.487, 0.328, 11.16], [3.097, 2.569, 8.086], [2.08, 8.963, 5.89], [1.762, 10.338, 6.721], [2.645, 7.499, 6.372], [8.332, 1.097, 7.37], [2.472, 10.2, 8.164], [7.482, 9.965, 5.55], [10.321, 6.966, 8.42], [2.692, 8.636, 10.387], [4.007, 6.961, 5.682], [0.373, 5.729, 9.415], [2.922, 10.402, 12.188], [2.395, 1.121, 5.966], [9.445, 10.311, 9.563], [3.848, 4.631, 9.68], [0.201, 0.15, 7.05], [9.241, 6.435, 7.299], [7.943, 5.784, 7.99], [0.016, 2.917, 10.215], [3.154, 8.936, 8.898], [10.283, 9.769, 12.041], [2.769, 3.658, 9.245], [5.884, 4.93, 5.398], [5.65, 4.2, 22.128], [5.652, 7.701, 22.121], [8.178, 0.707, 22.322], [0.229, 7.49, 20.035], [8.175, 7.705, 22.319], [4.393, 0.7, 23.705], [5.308, 0.733, 20.037], [9.643, 4.203, 23.717], [2.923, 7.697, 22.312], [1.266, 9.394, 20.313], [7.341, 4.192, 18.496], [0.403, 0.713, 22.124], [6.718, 0.837, 18.541], [4.379, 5.809, 20.148], [4.395, 4.198, 23.711], [8.091, 2.363, 18.744], [0.382, 0.878, 20.028], [5.683, 2.452, 24.085], [1.49, 5.969, 20.515], [0.399, 4.201, 22.134], [9.644, 7.704, 23.706], [7.853, 6.225, 18.604], [10.174, 0.591, 16.79], [3.244, 2.446, 24.14], [4.218, 9.324, 20.184], [9.38, 0.246, 18.836], [0.435, 9.455, 24.068], [6.804, 9.642, 20.517], [1.812, 9.451, 22.601], [0.401, 7.699, 22.123], [2.927, 0.704, 22.315], [3.245, 9.448, 24.126], [0.837, 7.875, 18.027], [0.54, 4.237, 19.909], [5.52, 4.188, 19.908], [9.331, 2.26, 17.088], [8.494, 5.959, 24.139], [9.647, 0.704, 23.708], [5.654, 0.711, 22.126], [1.808, 2.451, 22.614], [5.959, 6.003, 17.289], [5.683, 9.452, 24.073], [1.693, 2.392, 20.438], [7.06, 5.953, 22.61], [3.045, 2.548, 18.552], [8.175, 4.204, 22.331], [4.624, 3.718, 18.118], [3.245, 5.953, 24.136], [5.235, 7.551, 20.053], [7.062, 9.455, 22.609], [0.732, 6.253, 16.108], [9.209, 0.439, 14.82], [7.729, 9.517, 18.748], [6.858, 2.464, 20.481], [4.392, 7.698, 23.7], [1.807, 5.948, 22.613], [8.496, 9.454, 24.137], [0.442, 4.785, 14.801], [0.434, 5.955, 24.085], [7.059, 2.454, 22.616], [3.954, 0.706, 18.481], [9.675, 2.612, 19.944], [6.904, 6.014, 20.401], [4.295, 2.537, 20.267], [9.704, 5.662, 19.371], [3.837, 5.962, 16.129], [1.312, 0.763, 18.229], [1.535, 3.882, 18.306], [8.496, 2.453, 24.144], [5.683, 5.952, 24.077], [0.435, 2.45, 24.088], [2.924, 4.2, 22.328], [5.999, 7.704, 13.934], [8.925, 8.07, 19.569], [7.36, 9.437, 14.384], [1.363, 0.831, 15.602], [5.218, 8.049, 15.913], [9.079, 7.072, 17.05], [6.776, 1.27, 15.371], [9.526, 8.849, 13.751], [8.231, 7.04, 13.508], [10.569, 8.684, 15.818], [2.788, 9.435, 18.555], [3.151, 2.463, 16.391], [10.526, 7.462, 16.753], [4.059, 7.612, 18.074], [4.762, 6.932, 16.854], [6.493, 5.512, 14.548], [7.724, 0.148, 15.296], [5.145, 4.178, 15.978], [8.153, 10.022, 16.704], [6.6, 7.908, 18.551], [4.069, 3.888, 14.214], [1.478, 3.067, 14.598], [2.349, 1.932, 15.214], [7.967, 0.324, 11.798]]}, "notes_on_the_results": {"known_limit": "Where our DFT code holds a lanthanide's 4f shell in the core, it uses pslibrary's PAW files with an added f projector. That projector was set by agreement with VASP, so a repeat in VASP isn't wholly independent. "}, "run_times": ["melt and quench of 2 cells with the learned potential PET-MAD, 64 runs (168 atoms): 2,572 to 6,268 s each on 4 vCPUs (AMD EPYC, Intel Xeon).", "r²SCAN relaxation in our DFT code, 128 runs (168 atoms): 143 to 1,090 s each on 16 vCPUs (AMD EPYC, Intel Xeon).", "HSE06 single point in our DFT code, 4 runs (168 atoms): 658 to 1,428 s each on 16 vCPUs (AMD EPYC, Intel Xeon)."]}